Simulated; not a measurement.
{"series": "Co on Al's site in AlN, at each charge, as a scatterer of heat", "what_changes": "the charge", "about": "These values are gathered from the members' own records, and the series may have further members that aren't given here. A pair of members is compared in the methods that have both. The methods disagree on it if two put it in opposite orders, each by more than any stated margin, and it's otherwise too close to tell if one is within that margin. Signs are counted likewise. A percentage is null where the mean size is within the margin. Agreement between methods doesn't show that they're right.", "quantities": [{"quantity": "the thermal resistivity that 1e20 defects per cm³ add at 300 K, in m K/kW", "methods_and_checks": ["Each value is from VASP's force constants in that method, our T-matrix for one defect, and phono3py's Boltzmann equation, with our own sum over the three lowest branches. HSE06 and PBEsol take part of their force constants from r²SCAN, so the three aren't independent. Scattering by free carriers is left out, and for dopants that give them the measured added resistivity is typically four times r²SCAN's. For other impurities r²SCAN's is typically off by a factor of 1.6, either way. Both missed our pass mark of 1.5. Defects nearly always lower the conductivity, so the tally of signs says little here."], "members": [{"member": "a charge of +2", "r²SCAN": 2.82, "HSE06": 2.73, "PBEsol": 3.26}, {"member": "a charge of +1", "r²SCAN": 2.51, "HSE06": 2.4, "PBEsol": 2.86}, {"member": "a charge of 0", "r²SCAN": 2.97, "HSE06": 2.93}, {"member": "a charge of −1", "r²SCAN": 3.18, "HSE06": 3.08, "PBEsol": 3.63}], "agreement": {"all methods": {"on_each_member's_sign": {"agree": 4, "disagree": 0}, "on_each_pair's_order": {"agree": 6, "disagree": 0}}, "HSE06 against r²SCAN": {"on_each_member's_sign": {"agree": 4, "disagree": 0}, "on_each_pair's_order": {"agree": 6, "disagree": 0}, "mean_difference": -0.085, "mean_absolute_difference_as_percent_of_the_mean_size": 3.0, "mean_absolute_difference_in_changes_between_members_as_percent_of_their_mean_size": 10.2}, "PBEsol against r²SCAN": {"on_each_member's_sign": {"agree": 3, "disagree": 0}, "on_each_pair's_order": {"agree": 3, "disagree": 0}, "mean_difference": 0.413, "mean_absolute_difference_as_percent_of_the_mean_size": 14.6, "mean_absolute_difference_in_changes_between_members_as_percent_of_their_mean_size": 14.9}}}, {"quantity": "the fall in the conductivity, as a mean over directions, at 300 K with 1e20 defects per cm³, in per cent", "methods_and_checks": ["Each value is from VASP's force constants in that method, our T-matrix for one defect, and phono3py's Boltzmann equation, with our own sum over the three lowest branches. HSE06 and PBEsol take part of their force constants from r²SCAN, so the three aren't independent. Scattering by free carriers is left out, and for dopants that give them the measured added resistivity is typically four times r²SCAN's. For other impurities r²SCAN's is typically off by a factor of 1.6, either way. Both missed our pass mark of 1.5. Defects nearly always lower the conductivity, so the tally of signs says little here."], "members": [{"member": "a charge of +2", "r²SCAN": 48.9, "HSE06": 47.7, "PBEsol": 50.1}, {"member": "a charge of +1", "r²SCAN": 46.0, "HSE06": 44.5, "PBEsol": 46.8}, {"member": "a charge of 0", "r²SCAN": 50.2, "HSE06": 49.5}, {"member": "a charge of −1", "r²SCAN": 51.9, "HSE06": 50.7, "PBEsol": 52.8}], "agreement": {"margin": 1.0, "all methods": {"on_each_member's_sign": {"agree": 4, "disagree": 0}, "on_each_pair's_order": {"agree": 6, "disagree": 0}}, "HSE06 against r²SCAN": {"on_each_member's_sign": {"agree": 4, "disagree": 0}, "on_each_pair's_order": {"agree": 6, "disagree": 0}, "mean_difference": -1.15, "mean_absolute_difference_as_percent_of_the_mean_size": 2.3, "mean_absolute_difference_in_changes_between_members_as_percent_of_their_mean_size": 12.6}, "PBEsol against r²SCAN": {"on_each_member's_sign": {"agree": 3, "disagree": 0}, "on_each_pair's_order": {"agree": 3, "disagree": 0}, "mean_difference": 0.967, "mean_absolute_difference_as_percent_of_the_mean_size": 2.0, "mean_absolute_difference_in_changes_between_members_as_percent_of_their_mean_size": 6.8}}}, {"quantity": "the guest's mean stiffness against being moved alone, as a change in per cent from that of the atom that it replaces", "methods_and_checks": ["Each value is from VASP's force constants in that method, our T-matrix for one defect, and phono3py's Boltzmann equation, with our own sum over the three lowest branches. HSE06 and PBEsol take part of their force constants from r²SCAN, so the three aren't independent. Scattering by free carriers is left out, and for dopants that give them the measured added resistivity is typically four times r²SCAN's. For other impurities r²SCAN's is typically off by a factor of 1.6, either way. Both missed our pass mark of 1.5."], "members": [{"member": "a charge of +2", "r²SCAN": 15.0, "HSE06": 23.0, "PBEsol": 14.0}, {"member": "a charge of +1", "r²SCAN": -10.0, "HSE06": -11.0, "PBEsol": -10.0}, {"member": "a charge of 0", "r²SCAN": -33.0, "HSE06": -29.0}, {"member": "a charge of −1", "r²SCAN": -45.0, "HSE06": -40.0, "PBEsol": -48.0}], "agreement": {"margin": 2.0, "all methods": {"on_each_member's_sign": {"agree": 4, "disagree": 0}, "on_each_pair's_order": {"agree": 6, "disagree": 0}}, "HSE06 against r²SCAN": {"on_each_member's_sign": {"agree": 4, "disagree": 0}, "on_each_pair's_order": {"agree": 6, "disagree": 0}, "mean_difference": 4.0, "mean_absolute_difference_as_percent_of_the_mean_size": 17.5, "mean_absolute_difference_in_changes_between_members_as_percent_of_their_mean_size": 13.8}, "PBEsol against r²SCAN": {"on_each_member's_sign": {"agree": 3, "disagree": 0}, "on_each_pair's_order": {"agree": 3, "disagree": 0}, "mean_difference": -1.33, "mean_absolute_difference_as_percent_of_the_mean_size": 5.7, "mean_absolute_difference_in_changes_between_members_as_percent_of_their_mean_size": 5.0}}}]}